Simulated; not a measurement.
{"material": "amorphous Al₇₉Hf₁₆Ta₅ oxide", "nominal_atomic_percent": {"Al": 30.04, "Hf": 6.08, "O": 61.98, "Ta": 1.9}, "how_its_cells_were_made": "The learned potential PET-MAD-S 1.6 cooled 6 melts of about 100 atoms (starting temperature 3200 to 3600 K) at 70 to 78 K/ps, with its pressure corrected to DFT's, to 45% of their starting temperature, and then to 300 K in a few ps. VASP, in r²SCAN+rVV10 without spin, then relaxed each glass's atoms and volume at 0 K. Springs kept the hot anions from pairing. So fast a quench leaves more disorder than a real glass has, and the composition may really crystallise or unmix.", "cell": "Number 5 of 6. One cell's values scatter about the glass's.", "atoms_in_the_cell": {"Al": 30, "Hf": 6, "O": 62, "Ta": 2}, "structure": {"method": "A learned potential's quench, last relaxed in r²SCAN+rVV10 by our DFT code.", "cubic_cell_side_angstrom": 10.389, "positions_angstrom": {"Al": [[8.75, 3.34, 0.81], [6.49, 1.2, 5.84], [7.01, 1.51, 8.98], [2.45, 6.07, 5.35], [7.97, 7.52, 6.38], [8.15, 7.35, 3.52], [0.63, 8.55, 6.83], [7.85, 9.19, 9.03], [9.81, 5.54, 7.47], [1.22, 0.74, 4.73], [3.84, 1.35, 6.62], [5.51, 6.47, 4.35], [5.82, 3.08, 0.63], [5.0, 2.12, 3.62], [7.85, 4.82, 5.17], [3.13, 7.01, 7.81], [8.89, 6.42, 0.18], [7.49, 1.02, 2.63], [9.44, 2.84, 3.76], [8.85, 2.21, 6.39], [8.98, 9.39, 1.49], [6.1, 6.14, 1.37], [4.87, 8.8, 5.97], [3.88, 4.64, 1.73], [9.11, 10.07, 4.85], [2.05, 3.69, 3.53], [2.43, 0.81, 2.35], [7.2, 6.07, 8.58], [3.63, 7.79, 0.57], [4.79, 9.63, 8.57]], "Hf": [[5.08, 0.02, 1.34], [1.26, 3.28, 7.04], [0.25, 5.83, 2.45], [0.85, 8.3, 10.2], [3.43, 2.06, 9.54], [5.06, 4.24, 6.77]], "O": [[8.95, 8.35, 10.18], [5.42, 1.53, 9.97], [8.98, 5.0, 1.33], [0.19, 4.07, 3.39], [8.12, 0.49, 6.06], [6.1, 7.65, 5.52], [4.97, 2.39, 5.49], [4.35, 6.29, 1.08], [3.78, 6.54, 4.12], [3.62, 0.48, 8.22], [8.55, 2.42, 2.31], [9.76, 7.34, 6.96], [10.03, 1.61, 4.88], [8.4, 8.42, 4.89], [7.18, 10.07, 1.36], [5.87, 4.99, 8.34], [1.15, 5.08, 7.82], [0.29, 6.52, 0.44], [6.45, 10.15, 8.65], [2.07, 8.17, 1.43], [2.98, 0.77, 0.69], [5.2, 0.08, 6.35], [1.36, 6.94, 3.92], [4.05, 0.73, 3.02], [0.12, 10.1, 0.62], [4.4, 8.24, 7.58], [3.87, 3.49, 3.17], [7.9, 5.74, 6.68], [10.1, 1.73, 7.56], [4.64, 9.06, 10.23], [6.51, 6.93, 2.93], [2.12, 4.94, 2.16], [8.07, 3.11, 4.91], [7.36, 7.83, 8.02], [8.58, 0.49, 9.2], [2.23, 1.5, 5.96], [1.58, 2.23, 8.91], [2.63, 7.44, 9.44], [5.89, 4.47, 1.73], [0.69, 9.44, 8.44], [8.77, 5.82, 4.07], [8.91, 10.3, 3.09], [6.04, 4.94, 5.03], [1.97, 7.42, 6.55], [5.94, 1.91, 1.97], [7.39, 2.95, 10.15], [4.05, 3.57, 0.31], [1.67, 9.92, 3.35], [8.88, 5.59, 8.98], [1.61, 1.98, 3.3], [9.21, 7.72, 2.19], [7.01, 2.29, 7.32], [0.35, 9.71, 5.55], [10.02, 2.4, 0.07], [3.71, 2.97, 7.63], [2.05, 4.32, 5.24], [7.07, 6.55, 0.01], [4.3, 8.66, 2.25], [3.5, 9.0, 4.94], [6.49, 1.01, 4.07], [3.75, 5.73, 6.71], [9.73, 3.92, 6.57]], "Ta": [[0.06, 1.02, 9.34], [2.76, 8.28, 3.39]]}}, "density": {"method": "The volume that VASP's r²SCAN+rVV10 gave after the learned potential's quench.", "known_error": "It was 4% from the measured density (root mean square) in 45 oxide glasses and dense films.", "g_per_cm3": 4.79}, "thermal_conductivity": {"method": "Calculated by the harmonic theory of Allen and Feldman, in r²SCAN+rVV10 without spin, by our plane-wave PAW DFT code. That relaxed the cell's atoms again at its volume, to 0.003 eV/Å, and found its force constants by perturbation theory, at 500 eV and Γ. They were interpolated to 4×4×4 wavevectors, with the long-ranged forces of the Born charges. A mode's diffusivity sums its couplings to the others by the heat flux, and we gave that sum's delta function a Gaussian's standard deviation of 1.5 meV, which is four spacings of the lower half of the modes. The modes have Bose–Einstein statistics, and the structure is frozen at every temperature. Anharmonicity, the long free paths of sound waves, any electrons' heat and a film's interfaces are left out.", "known_error": "It usually reads low, and it failed its check on films. For about 55 bulk oxide glasses at room temperature, it gave a median 0.8 of the measured value, and 0.65 to 1.1 for eight in ten. About a quarter of those were measured as diffusivities, which we multiplied by our own heat capacities. For 19 oxide and nitride films the median was 0.8 too, but that range was 0.5 to 1.6, and it predicted the changes between one laboratory's films no better than assuming none. In–Zn and In–Ga–Zn oxides read 0.45 to 0.75, and no oxide of Hf or Zr could be checked. Other temperatures are nearly unchecked, and the cold values can be much lower still, as Si₃N₄'s was at 100 K.", "at_300_k_w_per_m_k": 1.08, "along_x_y_and_z_at_300_k_w_per_m_k": [1.02, 1.11, 1.12], "by_temperature_w_per_m_k": {"100 K": 0.394, "150 K": 0.634, "200 K": 0.827, "250 K": 0.973, "300 K": 1.08, "400 K": 1.22, "500 K": 1.3, "600 K": 1.36}}, "dielectric_response": {"method": "Perturbation theory in r²SCAN+rVV10 by our DFT code, on a shifted 2×2×2 mesh, with the ions' part from the harmonic modes at Γ. One soft mode can dominate that part in a cell.", "known_error": "These weren't themselves checked against measurements. In 356 oxide cells both constants were a median 2% above those of a method in VASP, whose static constant erred by about 25% against measured oxides. That one was 1.6 to 1.8 times too high for five of nine films with much La or Zr, and only 0.4 to 0.6 of the four highest measured constants, those of Nb₂O₅, SrTa₂O₆, LaLuO₃ and a bismuth borate.", "electronic_dielectric_constant": 3.19, "static_dielectric_constant": 10.2, "mean_born_charges_e": {"Al": 2.85, "Hf": 4.6, "O": -2.0, "Ta": 5.55}}, "run_times": ["r²SCAN+rVV10 relaxation, perturbation theory with a field and Allen–Feldman sums in our DFT code (100 atoms): 415 s on 16 vCPUs (AMD EPYC)."]}